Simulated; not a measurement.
{"formula": "YScAu4Zn2", "space_group": "R-3m", "property": "orbital make-up of the electronic states", "method": {"name": "r²SCAN, with Löwdin's projections of the states", "program": "our DFT code", "known_error": "In our tests on 61 crystals, our DFT code and VASP agreed within 0.05 eV on a centre and 1 point on a share nine times in ten, but another choice of orbitals often changes a share by 10 to 60% of itself, and typically moves a centre by 0.1 eV, or by 0.3 for an early metal's d and 0.7 for a metal's p."}, "notes": ["Our DFT code projects the states on free atoms' orbitals, made orthogonal by Löwdin's method, and our own script averages over energy, so counts and shares are approximate.", "A shell's centre is the mean energy of the middle 80% of its filled states, over all its element's atoms, and its marks are the means around their 10% and 90% points. Its count includes its share of the bonds, so a formally empty shell has one too.", "In our tests against measurement (in arXiv:1505.05245 and arXiv:2007.11150), r²SCAN put the d states of Zn and Cd 1.6 to 3.2 eV too high.", "Energies are from the Fermi level, and states are counted down to −12 eV, or −17 for Y 4d, Sc 3d and Zn 3d. A shell may have gaps between its marks, so its centre is a mean and needn't be a level. Weight in a distant band can pull a mark far out, and the centre too.", "Densities of states are of both spins, and are converged to about 5%, except beside narrow peaks and in dips. Those at the Fermi level are averaged over about 0.1 eV, so beside a steep edge they take in its tail.", "The d shells of Y and Sc are wide enough to take in part of the neighbours' states, so their weight in the filled states and at the Fermi level can be too high.", "These states are calculated without spin–orbit coupling, which would split Au 5d."], "caution": "Some of these results are doubtful; see the notes after them.", "values": {"filled_shells": {"Y 4d": {"electrons_per_atom": 2.4, "centre_eV": -2.77, "lower_mark_eV": -6.3, "upper_mark_eV": -0.3}, "Sc 3d": {"electrons_per_atom": 2.0, "centre_eV": -2.75, "lower_mark_eV": -6.4, "upper_mark_eV": -0.2}, "Au 5d": {"electrons_per_atom": 9.7, "centre_eV": -5.03, "lower_mark_eV": -6.3, "upper_mark_eV": -3.9}, "Zn 3d": {"electrons_per_atom": 10.0, "centre_eV": -7.56, "lower_mark_eV": -7.8, "upper_mark_eV": -6.7}}, "states_at_the_fermi_level_per_eV_per_atom": 0.44, "mean_states_per_eV_per_atom_in_ranges_from_the_fermi_level": {"−1.5 to 0 eV": 0.37, "−0.3 to 0 eV": 0.44, "0 to 0.3 eV": 0.45, "0 to 1.5 eV": 0.4}, "shares_at_the_fermi_level_percent": {"Sc 3d": 26, "Y 4d": 23, "Au 5d": 8, "the rest": 43}, "states_at_the_fermi_level_per_eV_per_atom_of_its_element": {"Y 4d": 0.82, "Sc 3d": 0.9, "Au 5d": 0.068, "Zn 3d": 0.006}}, "structure": {"cell": {"a": 4.555, "c": 24.897}, "sites": [["Y", "3a", 0, 0, 0], ["Sc", "3b", 0, 0, 0.5], ["Au", "6c", 0, 0, 0.1226], ["Au", "6c", 0, 0, 0.3891], ["Zn", "6c", 0, 0, 0.2434]], "relaxed_in": "r²SCAN", "starting_structure": "a calculated one from the Alexandria database"}, "ground_state": {"method": "r²SCAN", "program": "our DFT code", "energy_above_hull_meV_per_atom": 58, "magnetic_order": "none"}, "notes_on_the_results": {"notes": ["Within 1.5 eV of the Fermi level the density of states, per eV and atom and averaged over about 0.1 eV, is highest (0.47) at +0.35 eV. Within 1.5 eV of the Fermi level it is lowest (0.26) at −1.25 eV.", "The rest of the states lies in shells that aren't named, such as most elements' outer s, or in no orbital, as between the atoms. At the Fermi level it is so large that the named shells are a poor description. Most metals' empty p shells aren't projected on, so their neighbours' counts and shares take in part of that weight."]}, "run_times": {"this_property": ["Our DFT code, r²SCAN single point with density of states (8 atoms, 9×9×9 k-mesh, 17×17×17 k-mesh for the density of states): 26 s on 16 vCPUs (AMD EPYC)."]}}